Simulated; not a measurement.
{"formula": "GdRu2Ge2", "space_group": "I4/mmm", "property": "electric field gradients and quadrupole couplings", "method": {"name": "r²SCAN", "program": "dft", "known_error": "In our tests on 74 crystals, none a known magnet or with a U, 83 quadrupole couplings lay typically 10% from the measured ones, but small ones can be far off, and in four salts with nearly degenerate d orbitals Fe's Mössbauer splittings were mostly 1.6 to 3 times too large."}, "notes": ["The gradients are for atoms at rest. Vzz is the tensor's principal value of largest size. A coupling is the size of eQVzz/h, for the isotope's tabulated quadrupole moment Q (Stone, IAEA, INDC(NDS)-0833, 2021).", "Spin–orbit coupling is left out, which can move the gradients at and beside Gd. In our tests it moved some heavy elements' by next to nothing, and Bi's in Bi₂Se₃ by over half.", "The gradient at Gd is less sure than the known error says: in our tests on three metals, Gd's was 0.4 to 1.6 times the measured one.", "The gradients are those of the magnetic state, whose order, uneven filling of the orbitals or slight distortion can give a site a gradient or an asymmetry that the structure's symmetry forbids. Where it makes a site's atoms differ, the largest is given. An NQR line leaves out the hyperfine field of that order, which would split it.", "The remaining notes are on the crystal's structure and ground state.", "r²SCAN can choose the wrong magnetic order in a metal."], "caution": "Some of these results are doubtful; see the notes after them.", "structure": {"cell": {"a": 4.251, "c": 9.854}, "sites": [["Gd", "2a", 0, 0, 0], ["Ru", "4d", 0, 0.5, 0.25], ["Ge", "4e", 0, 0, 0.3682]], "relaxed_in": "r²SCAN", "starting_structure": "a calculated one from the Open Quantum Materials Database"}, "values": {"sites": {"Gd": {"Vzz_1e21_V_per_m2": -19.0, "asymmetry": 0.0, "Vzz_axis": "along c (towards a neighbouring Ge)", "isotope": "155Gd", "quadrupole_coupling_size_MHz": 585, "highest_NQR_line_MHz": 292}, "Ru": {"Vzz_1e21_V_per_m2": 4.44, "asymmetry": 0.0, "isotope": "101Ru", "quadrupole_coupling_size_MHz": 49.4, "highest_NQR_line_MHz": 14.8}, "Ge": {"Vzz_1e21_V_per_m2": 7.21, "asymmetry": 0.0, "isotope": "73Ge", "quadrupole_coupling_size_MHz": 34.2, "highest_NQR_line_MHz": 5.69}}}, "ground_state": {"method": "r²SCAN", "program": "dft", "energy_above_hull_meV_per_atom": 0, "magnetic_order": "ferromagnetic", "kind_of_order_is_decided_in_this_method": false}, "notes_on_the_results": {"notes": ["At Ru and Ge, a coarser mesh of k-points may change the gradient by up to a quarter, or by 0.04 × 10²¹ V/m² where it is small.", "The remaining notes are on the crystal's structure and ground state.", "The magnetic order is undecided, since the lowest states are too close to rank with confidence."]}, "run_times": {"this_property": ["r²SCAN single point with electric field gradients (5 atoms, 4,500 k-points, spin-polarised): 48 s on 16 vCPUs (AMD EPYC).", "r²SCAN single point with electric field gradients (5 atoms, 2,025 k-points, spin-polarised): 86 s on 4 vCPUs (AMD EPYC).", "Together these used 19 vCPU-minutes."]}}